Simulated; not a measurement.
{"formula": "CH8CuN2O5P2", "space_group": "C2/c", "property": "refractive index and optical absorption", "method": {"name": "r²SCAN+rVV10 by independent particles, moved to HSE06's gap, without excitons, local fields, phonons or spin–orbit coupling", "program": "dft", "known_error": "We have no test on magnets, and in our tests on 54 other crystals with direct gaps over 1.2 eV, it missed the refractive index measured below the gap by 3% on average."}, "notes": ["The onsets share the error of HSE06's gap. In our tests on nine magnetic oxides of copper, HSE06's gap was always wider than the measured one, by 1.4 eV on average.", "Coordinates of k are in the reciprocal axes of the conventional cell.", "The remaining notes are on the crystal's structure and ground state.", "r²SCAN binds monovalent Cu in oxides too weakly against divalent Cu and the metal, by about 0.1 eV for each Cu atom in our test against measurement. So it makes Cu₂O unstable against CuO and Cu, though the real one is stable.", "Without a U, the gap in r²SCAN+rVV10 of a compound with moments on an open d shell can be several times too narrow.", "r²SCAN+rVV10 can choose the wrong magnetic order, or give one to a crystal that really has none."], "caution": "Some of these results are doubtful; see the notes after them.", "structure": {"cell": {"a": 11.878, "b": 7.375, "c": 8.174, "beta": 99.43}, "sites": [["N", "8f", 0.074, 0.4275, 0.3619], ["H", "8f", 0.0652, 0.4368, 0.8785], ["H", "8f", 0.1142, 0.3526, 0.4581], ["H", "8f", 0.2235, 0.0483, 0.3421], ["H", "8f", 0.2263, 0.2589, 0.1704], ["Cu", "4a", 0, 0, 0], ["C", "4e", 0, 0.3344, 0.25], ["P", "8f", 0.1795, 0.1245, 0.7963], ["O", "4e", 0, 0.1635, 0.25], ["O", "8f", 0.0973, 0.1784, 0.913], ["O", "8f", 0.1361, 0.1337, 0.6109]], "relaxed_in": "r²SCAN+rVV10", "starting_structure": "a measured one from the Crystallography Open Database"}, "values": {"refractive_index_at_long_wavelengths": 1.63, "electronic_permittivity": 2.65, "refractive_index_at_589_nm": 1.64, "refractive_index_at_589_nm_by_polarisation": {"at 39° from c": 1.61, "along b": 1.66, "at 48° from a": 1.66}, "birefringence_at_long_wavelengths": 0.054, "birefringence_at_589_nm": 0.057, "abbe_number": 59, "onset_of_direct_absorption_at_1_per_μm_eV": 4.2, "onset_above_band_gap_eV": 0.16, "onset_of_direct_absorption_at_10_per_μm_eV": 6.13, "direct_absorption_at_589_nm_per_μm": 0, "efficiency_of_an_ideal_solar_cell_0.5_μm_thick_by_direct_absorption_percent": 0.0}, "ground_state": {"method": "r²SCAN+rVV10", "program": "dft", "energy_above_hull_meV_per_atom": 246, "magnetic_order": "ferromagnetic", "kind_of_order_is_decided_in_this_method": false}, "notes_on_the_results": {"notes": ["Every transition is moved up by 2.83 eV, which makes the least direct gap 4.06 eV, as in HSE06. The band gap in HSE06 is 4.04 eV, and without phonons nothing is absorbed between the two.", "The transition across r²SCAN+rVV10's least direct gap, at the zone-boundary point k = (0.5, 0.5, 0), is forbidden or nearly so: its Kane energy 2|p|²/m is under 0.01 eV. No transition at that point up to 3.0 eV higher has a mean Kane energy of 1 eV.", "Some polarisation reaches 1 per μm at 4.14 eV, but from 4.32 to 5.35 eV none does, and only at 5.39 eV do they all. The first polarisation lies along b and the last along b, 0° apart. In between, the strongest absorption falls back to 0.00 per μm, at 4.98 eV.", "Up to 11 eV, the mean ε₂, smoothed by 0.1 eV, has peaks of 0.87 at 6.3 eV, 0.79 at 7.0 eV, 0.46 at 7.8 eV and 2.3 at 9.8 eV.", "The shift exceeds the gap that it corrects, so the strength of the absorption near the edge is uncertain. Where that absorption is strong, the index is uncertain too, even at long wavelengths. In a magnet one shift for all transitions is crude, and those within an ion's own shell, which colour many such crystals, are missing. Local fields would lower the index and the absorption most for light polarised perpendicular to its chains.", "A weaker band lies below the main absorption, and the onset at 1 per μm may be either's.", "The remaining notes are on the crystal's structure and ground state.", "Its volume ends 5% smaller than in the measured structure from which it began. The calculation leaves out thermal and zero-point expansion.", "The magnetic order is undecided, since the lowest states are too close to rank with confidence.", "The gap depends on the order: in r²SCAN+rVV10 and on the same k-points, another state, with opposed spins and no net moment, has a gap that is 0.21 eV wider."]}, "run_times": {"this_property": ["HSE06 single point with band energies (38 atoms, 3×3×3 k-mesh, bands at 6 k-points, spin-polarised): 50 s on 16 vCPUs (AMD EPYC).", "r²SCAN+rVV10 single point with independent-particle optics (38 atoms, 128 k-points, 64-point k-mesh for the optics, 171 bands, k·p interpolation between the k-points, spin-polarised): 74 s on 16 vCPUs (AMD EPYC).", "r²SCAN+rVV10 single point with independent-particle optics (38 atoms, 128 k-points, 1 k-point for the optics, 46 empty bands, spin-polarised): 70 s on 16 vCPUs (AMD EPYC).", "Together these used 52 vCPU-minutes."]}}